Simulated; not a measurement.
{"formula": "Ni6Ir2Ga", "space_group": "P-1", "property": "magnetic ground state among collinear orders", "method": {"name": "r²SCAN", "program": "dft", "known_error": "On metals of V to Ni other than oxides and halides in our tests, it told rightly whether a magnet has a net moment or is an antiferromagnet in 82 of 96, made strong magnets' net moments 14% too large on average, and gave moments to 13 of 22 that have no magnetic order. Its competing phases and elements may have used any of our builds. Put on one zero, their energies agreed within 0.13 meV per atom in nine of ten, but about one magnetic run in fifty ended in another state."}, "notes": ["The moments are spins alone, and a site's is that within a sphere whose radius is about 0.4 of its atom's shortest bond.", "A label such as Ni1 counts that element's sites, in the structure's order.", "The values with spin–orbit coupling rest on a further run, with no atom moved and the spins started along c. All the others leave it out.", "Moments that are too large can reverse the polarisation's sign, as they do in iron.", "In our tests r²SCAN made most magnetic metals' net moments too large, a few by over half. A weak moment can be several times too large, and even a large one may not be real."], "caution": "Some of these results are doubtful; see the notes after them.", "values": {"magnetic_order": "ferromagnetic", "kind_of_order_is_decided_in_this_method": true, "net_moment_μB_per_formula_unit": 4.13, "magnetisation_T": 0.45, "site_moments_μB": {"Ni1": 0.59, "Ni2": 0.58, "Ni3": 0.52, "Ni4": 0.64, "Ni5": 0.58, "Ni6": 0.72, "Ir1": 0.38, "Ir2": 0.45}, "spin_polarisation_at_fermi_level_percent": -36, "with_spin_orbit": {"sizes_of_spin_moments_μB": {"Ni": {"from": 0.46, "to": 0.68}, "Ir": 0.34}, "net_spin_moment_μB_per_formula_unit": 3.74}, "without_it_on_the_same_k_points": {"sizes_of_spin_moments_μB": {"Ni": {"from": 0.52, "to": 0.71}, "Ir": 0.4}, "net_spin_moment_μB_per_formula_unit": 4.07}, "list_of_orders": [{"order": "parallel spins", "energy_meV_per_magnetic_atom": 0}, {"order": "spins opposed in none of the Ni5–Ni5 pairs at 2.49 Å, none of the Ni1–Ni4 pairs at 2.49 Å, none of the Ni6–Ni6 pairs at 2.50 Å and all of the Ni2–Ni2 pairs at 3.66 Å (0.4 to 0.7 μB on only 5/6 of the Ni and 0.1 μB on Ir)", "energy_meV_per_magnetic_atom": 8.5}, {"order": "spins opposed in none of the Ni5–Ni5 pairs at 2.49 Å, all of the Ni1–Ni4 pairs at 2.49 Å, all of the Ni6–Ni6 pairs at 2.50 Å and none of the Ni2–Ni2 pairs at 3.66 Å (0.2 to 0.6 μB on Ni and 0.2 μB on only half of the Ir)", "energy_meV_per_magnetic_atom": 10.9}]}, "structure": {"cell": {"a": 5.174, "b": 6.726, "c": 6.734, "alpha": 86.29, "beta": 67.49, "gamma": 78.57}, "sites": [["Ni", "2i", 0.0268, 0.0511, 0.1698], ["Ni", "2i", 0.149, 0.2729, 0.8283], ["Ni", "2i", 0.2573, 0.5039, 0.4997], ["Ni", "2i", 0.3588, 0.7277, 0.1709], ["Ni", "2i", 0.4103, 0.8424, 0.4966], ["Ni", "2i", 0.4671, 0.9483, 0.8374], ["Ir", "2i", 0.1949, 0.3877, 0.1669], ["Ir", "2i", 0.3052, 0.6206, 0.8281], ["Ga", "2i", 0.0914, 0.1733, 0.5064]], "relaxed_in": "r²SCAN", "starting_structure": "a calculated one from the Alexandria database"}, "ground_state": {"method": "r²SCAN", "program": "dft", "energy_above_hull_meV_per_atom": 58}, "notes_on_the_results": {"notes": ["By their coarse meshes of k-points, the list's energies can be several meV off.", "The polarisation is averaged over about 0.1 eV, and is negative since it favours the minority spin.", "This is the lowest state found from 47 collinear starts. The list's distances and energies, per Ni or Ir atom, are from rougher runs with fewer k-points, on the structure relaxed from parallel spins. With the two compared states relaxed and with the full k-points, the best other state lies 7.9 meV per Ni or Ir atom higher. The list leaves out further states, from +11.3 up."]}}